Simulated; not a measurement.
{"formula": "Mn2V2O7", "space_group": "P2_1/c", "property": "orbital make-up of the electronic states", "method": {"name": "r²SCAN+U (U = 1.7 eV on Mn and 1 eV on V), with Löwdin's projections of the states", "program": "our DFT code", "known_error": "In our tests on eleven compounds of Cr to Ni, VASP's U, which acts on other orbitals than our DFT code's, gave the d states 1 to 9 points more of the valence edge, in one made the lowest empty state another band's, and moved the d states' centre up by up to 0.4 eV and the anion's p down by up to 0.6 in the five where those were compared, while another choice of orbitals often changes a share by 10 to 60% of itself."}, "notes": ["Our DFT code projects the states on free atoms' orbitals, made orthogonal by Löwdin's method, and our own script averages over energy, so counts and shares are approximate.", "A shell's centre is the mean energy of the middle 80% of its filled states, over all its element's atoms, and its marks are the means around their 10% and 90% points. Its count includes its share of the bonds, so a formally empty shell has one too.", "What a shell has below the lowest energy that is counted, as in the 2s bands of N, O and F, is left out, so its count can be short.", "Energies are from the valence-band top, and states are counted down to −12 eV. A shell may have gaps between its marks, so its centre is a mean and needn't be a level. Weight in a distant band can pull a mark far out, and the centre too.", "The U lowers the filled states of the shell that it acts on and raises the empty ones, so these figures depend on its size.", "The shares of the highest filled and the lowest empty state are means over any states that are degenerate with them. Those within 0.3 eV can differ, since a flatter band nearby can outweigh that state.", "The rest of the states lies in shells that aren't named, such as most elements' outer s, or in no orbital, as between the atoms. Most metals' empty p shells aren't projected on, so their neighbours' counts and shares take in part of that weight.", "The remaining notes are on the crystal's structure and ground state.", "In our tests on oxides of divalent Mn or Ni, the gap in r²SCAN with a U was mostly too narrow, by up to 1.8 eV.", "r²SCAN+U can choose the wrong magnetic order, or give one to a crystal that really has none."], "caution": "The crystal's structure or ground state is in some doubt; see the notes after the results.", "structure": {"cell": {"a": 4.957, "b": 10.43, "c": 5.445, "beta": 97.53}, "sites": [["Mn", "4e", 0.3935, 0.1536, 0.5977], ["V", "4e", 0.1448, 0.6192, 0.3338], ["O", "2a", 0, 0, 0], ["O", "4e", 0.1188, 0.2142, 0.2859], ["O", "4e", 0.2958, 0.5421, 0.1126], ["O", "4e", 0.3864, 0.6926, 0.5418]], "relaxed_in": "r²SCAN+U (U = 1.7 eV on Mn and 1 eV on V)", "starting_structure": "a calculated one from the Alexandria database"}, "values": {"filled_shells": {"Mn 3d": {"electrons_per_atom": 5.1, "centre_eV": -2.47, "lower_mark_eV": -5.0, "upper_mark_eV": -0.6}, "V 3d": {"electrons_per_atom": 2.9, "centre_eV": -4.53, "lower_mark_eV": -5.8, "upper_mark_eV": -2.0}, "O 2p": {"electrons_per_atom": 4.9, "centre_eV": -3.67, "lower_mark_eV": -5.5, "upper_mark_eV": -1.6}}, "shares_within_0.3_eV_of_the_valence_band_top_percent": {"Mn 3d": 45, "O 2p": 39, "V 3d": 12, "the rest": 3}, "shares_within_0.3_eV_of_the_conduction_band_bottom_percent": {"V 3d": 73, "O 2p": 19, "Mn 3d": 3, "the rest": 5}, "shares_of_the_highest_filled_state_percent": {"Mn 3d": 45, "O 2p": 42, "V 3d": 10, "the rest": 3}, "shares_of_the_lowest_empty_state_percent": {"V 3d": 75, "O 2p": 16, "Mn 3d": 2, "the rest": 7}}, "ground_state": {"method": "r²SCAN+U", "program": "our DFT code", "energy_above_hull_meV_per_atom": 6, "magnetic_order": "antiferromagnetic"}, "notes_on_the_results": {"notes": ["The remaining notes are on the crystal's structure and ground state.", "The crystal lies 6 meV per atom above another structure of this formula, a measured one (COD 9009314) in space group C2/m."]}, "run_times": {"this_property": ["Our DFT code, r²SCAN+U single point with density of states (44 atoms, 45 k-points, 396-point k-mesh for the density of states, spin-polarised): 5.3 min on 16 vCPUs (AMD EPYC)."]}}